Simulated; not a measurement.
{"formula": "Y3WO6(BO3)", "space_group": "P6_3", "property": "spin–orbit splittings at the band edges", "method": {"name": "r²SCAN with spin–orbit coupling", "program": "dft", "known_error": "In our tests on 11 semiconductors with no atom heavier than tellurium, r²SCAN's split-off energies were typically 5% under the measured ones (in Carrier and Wei, arXiv:cond-mat/0403409), while its gaps are usually too narrow, and its spin splittings have had only one test against measurement (Sakano et al., arXiv:1205.3005)."}, "notes": ["The bands, and so the gap, were made self-consistent with spin–orbit coupling, with no atom moved.", "Coordinates of k are in the reciprocal axes of the conventional cell.", "The remaining notes are on the crystal's structure and ground state.", "In a wide-gap oxide of Ti, V, Nb, Ta, Mo or W, the gap in r²SCAN is typically 0 to 15% below the measured edge of absorption, by our tests."], "structure": {"cell": {"a": 8.467, "c": 5.341}, "sites": [["Y", "6c", 0.0822, 0.3579, 0], ["W", "2b", "1/3", "2/3", 0.4587], ["B", "2a", 0, 0, 0.3329], ["O", "6c", 0.0556, 0.1819, 0.3424], ["O", "6c", 0.1331, 0.6175, 0.2252], ["O", "6c", 0.1982, 0.733, 0.6668]], "relaxed_in": "r²SCAN", "starting_structure": "a guess, made by putting other elements into another crystal's structure, and relaxing or resizing it with learned potentials"}, "values": {"r²SCAN_gap_without_the_coupling_eV": 3.82, "r²SCAN_gap_with_the_coupling_eV": 3.79, "valence_top_at": "M", "conduction_bottom_at": "near k = (0.08, 0, 0)", "valence_spin_splitting_meV": 0, "valence_spin_splitting_coefficient_α_eV_Å": "under 0.05", "conduction_spin_splitting_meV": 10, "conduction_spin_splitting_coefficient_α_eV_Å": 0.08}, "ground_state": {"method": "r²SCAN", "program": "dft", "energy_above_hull_meV_per_atom": 9, "magnetic_order": "none"}, "notes_on_the_results": {"notes": ["Without the coupling, neither edge is a threefold level that lies clear of the other bands, so no split-off energy is given.", "Spins at the valence edge: the band's two branches lie within 1 meV of each other. Near M they have no splitting that is linear in k, or one with a coefficient under 0.05 eV Å. The fit gives about 0.026, which is too small to be resolved here.", "Spins at the conduction edge: the band's two branches lie 10 meV apart. The edge lies 0.071 Å⁻¹ from Γ, where time reversal makes them meet, and under 1 meV lower than the band there. Near Γ they part by 2αk, with a linear coefficient α of 0.08 eV Å across [0 0 1] and next to nothing along it. The spins mix Rashba's pattern with a radial one. Their component along any one axis makes up at most 50% of their squared length, with each direction of k weighted by its splitting squared. Rashba's pattern makes up 22% of the spins' squared length, with the same weights."]}, "run_times": {"this_property": ["r²SCAN+SOC single point with band energies (28 atoms, 45 k-points, with a search for the band edges over many further k-points): 64 s on 16 vCPUs (AMD EPYC)."]}}